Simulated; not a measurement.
{"formula": "CoPtZnGa", "space_group": "F-43m", "property": "orbital make-up of the electronic states", "method": {"name": "r²SCAN, with Löwdin's projections of the states", "program": "our DFT code", "known_error": "In our tests on 61 crystals, our DFT code and VASP agreed within 0.05 eV on a centre and 1 point on a share nine times in ten, but another choice of orbitals often changes a share by 10 to 60% of itself, and typically moves a centre by 0.1 eV, or by 0.3 for an early metal's d and 0.7 for a metal's p."}, "notes": ["Our DFT code projects the states on free atoms' orbitals, made orthogonal by Löwdin's method, and our own script averages over energy, so counts and shares are approximate.", "A shell's centre is the mean energy of the middle 80% of its filled states, over all its element's atoms, and its marks are the means around their 10% and 90% points. Its count includes its share of the bonds, so a formally empty shell has one too.", "In our tests against measurement (in arXiv:1505.05245 and arXiv:2007.11150), r²SCAN put the d states of Zn and Cd 1.6 to 3.2 eV too high.", "Energies are from the Fermi level, and states are counted down to −12 eV, or −17 for Zn 3d, Ga 4s and Ga 4p. A shell may have gaps between its marks, so its centre is a mean and needn't be a level. Weight in a distant band can pull a mark far out, and the centre too.", "Densities of states are of both spins, and are converged to about 5%, except beside narrow peaks and in dips. Those at the Fermi level are averaged over about 0.1 eV, so beside a steep edge they take in its tail.", "The rest of the states lies in shells that aren't named, such as most elements' outer s, or in no orbital, as between the atoms. Most metals' empty p shells aren't projected on, so their neighbours' counts and shares take in part of that weight.", "These states are calculated without spin–orbit coupling, which would split Pt 5d.", "The remaining notes are on the crystal's structure and ground state.", "r²SCAN puts the magnetic metals Cr, Fe and Co too low in energy beside many of their compounds, so one that has been made can seem unstable, most of all where that element is among its competing phases.", "r²SCAN can give a metal moments that are too large, or that the real one lacks, and can choose the wrong order."], "caution": "The crystal's structure or ground state is in some doubt; see the notes after the results.", "structure": {"cell": {"a": 5.977}, "sites": [["Co", "4a", 0, 0, 0], ["Pt", "4b", 0.5, 0.5, 0.5], ["Zn", "4c", 0.25, 0.25, 0.25], ["Ga", "4d", 0.75, 0.75, 0.75]], "relaxed_in": "r²SCAN", "starting_structure": "a calculated one from the Open Quantum Materials Database"}, "values": {"filled_shells": {"Co 3d": {"electrons_per_atom": 7.9, "centre_eV": -1.99, "lower_mark_eV": -4.1, "upper_mark_eV": -0.8}, "Pt 5d": {"electrons_per_atom": 9.1, "centre_eV": -4.02, "lower_mark_eV": -6.4, "upper_mark_eV": -1.9}, "Zn 3d": {"electrons_per_atom": 10.0, "centre_eV": -7.59, "lower_mark_eV": -7.9, "upper_mark_eV": -6.5}, "Ga 4s": {"electrons_per_atom": 1.3, "centre_eV": -7.77, "lower_mark_eV": -10.2, "upper_mark_eV": -2.8}, "Ga 4p": {"electrons_per_atom": 2.8, "centre_eV": -4.35, "lower_mark_eV": -8.1, "upper_mark_eV": -0.9}}, "states_at_the_fermi_level_per_eV_per_atom": 0.21, "mean_states_per_eV_per_atom_in_ranges_from_the_fermi_level": {"−1.5 to 0 eV": 0.72, "−0.3 to 0 eV": 0.35, "0 to 0.3 eV": 0.18, "0 to 1.5 eV": 0.34}, "shares_at_the_fermi_level_percent": {"Co 3d": 36, "Ga 4p": 24, "Pt 5d": 15, "Ga 4s": 4, "Zn 3d": 1, "the rest": 20}, "states_at_the_fermi_level_per_eV_per_atom_of_its_element": {"Co 3d": 0.31, "Pt 5d": 0.13, "Zn 3d": 0.011, "Ga 4s": 0.036, "Ga 4p": 0.2}}, "ground_state": {"method": "r²SCAN", "program": "our DFT code", "energy_above_hull_meV_per_atom": 30, "magnetic_order": "antiferromagnetic"}, "notes_on_the_results": {"notes": ["Within 1.5 eV of the Fermi level the density of states, per eV and atom and averaged over about 0.1 eV, is highest (1.33) at −1.05 eV. It stays above half of that from −2.83 to −0.83 eV, which reaches beyond those 1.5 eV. Within 1.5 eV of the Fermi level it is lowest (0.18) at +0.20 eV.", "The remaining notes are on the crystal's structure and ground state.", "In its magnetic order, a distortion strains the crystal by up to 2.0%, which is averaged out in the structure that is given."]}, "run_times": {"this_property": ["Our DFT code, r²SCAN single point with density of states (16 atoms, 7×7×7 k-mesh, 12×12×12 k-mesh for the density of states, spin-polarised): 1.9 min on 16 vCPUs (AMD EPYC)."]}}